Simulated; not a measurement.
{"formula": "Ca4Rh3H12", "space_group": "Im-3m", "property": "surface energy and work function", "of": {"face": "(1 1 0)", "terminations": ["2 H, with Ca2Rh2H2 at 1.20 Å beneath it as cut", "2 H, with Ca2RhH2 at 1.28 Å beneath it as cut"]}, "method": {"name": "r²SCAN on a slab", "program": "dft", "known_error": "In our r²SCAN tests, work functions were 0.2 eV too low on average and up to 0.7 (37 faces of 16 crystals), and five elements' mean surface energies within 21% of measurement; compounds' are untested."}, "notes": ["The surface stress is rough: in our test on one face of a metal, it went from 0.8 to 1.9 N/m with the mesh and the thickness.", "The cut parts a slightly buckled plane of atoms, and a face that ends in the whole plane can have very different values.", "The cut breaks 32.2 Ca–H (2.57 Å) and 5.4 Rh–H (1.81 Å) bonds per nm², for the two new faces together.", "The slab's two sides differ, so its energy and stress are their means, and any pair of numbers is in the order of the terminations.", "The slab is bare and stoichiometric. A learned potential (PET-OMat) chose its cut and starting positions, from which r²SCAN relaxed it, with its middle held. A reconstruction may have been missed, and no other thickness was tried."], "caution": "Some of these results are doubtful; see the notes after them.", "values": {"mean_surface_energy_J_per_m2": 0.89, "work_function_eV": [3.84, 3.25], "mean_tensile_surface_stress_averaged_over_directions_N_per_m": 1.5, "outer_atoms_move_out_from_slab_middle_A": [{"H": -0.15}, {"H": -0.24}]}, "structure": {"cell": {"a": 7.26}, "sites": [["Ca", "8c", 0.25, 0.25, 0.25], ["Rh", "6b", 0, 0.5, 0.5], ["H", "12d", 0.25, 0, 0.5], ["H", "12e", 0.2669, 0, 0]], "relaxed_in": "r²SCAN", "starting_structure": "a calculated one from the Materials Project", "slab": {"atoms": 38, "thickness_A": 10.3, "surface_cell": {"a": 6.29, "b": 6.29, "gamma": 109.5}}}, "ground_state": {"method": "r²SCAN", "program": "dft", "energy_above_hull_meV_per_atom": 0, "magnetic_order": "none"}, "notes_on_the_results": {"notes": ["Those differ slightly, which adds to the error of any difference between the runs, and can by itself fail a check.", "Another cut of this face gives 0.89 J/m², as the mean of its two sides."]}, "run_times": {"this_property": ["The learned potential PET-OMat, first guess at the structure, which DFT may not use (19 atoms): 10 s on 4 vCPUs (AMD EPYC).", "The learned potential PET-OMat, screening and relaxations of candidate slabs, 4 runs: from 44 s (at most 112 atoms, 1 face) to 3.8 min (at most 112 atoms, 5 faces) on 16 vCPUs (AMD EPYC), summing to 7.9 min.", "r²SCAN relaxation in a fixed cell, 5 runs (cell with vacuum): from 32 s (38 atoms, 36 k-points, 5 steps) to 1.7 min (76 atoms, 24 k-points, 7 steps) on 16 vCPUs (AMD EPYC), summing to 4.9 min.", "r²SCAN single point, 7 runs: from 19 s (19 atoms, 1,053 k-points) to 2.4 min (76 atoms, 54 k-points, cell with vacuum) on 16 vCPUs (AMD EPYC), summing to 7.3 min.", "r²SCAN single point (57 atoms, 64 k-points, cell with vacuum): 1.7 min on 16 vCPUs (Intel Xeon).", "Together these used 5.9 vCPU-hours.", "These runs were for 5 cuts of its faces together."]}}